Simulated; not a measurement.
{"formula": "Li2Fe3SbO8", "space_group": "P6_3mc", "property": "magnetic ground state among collinear orders", "method": {"name": "r²SCAN+U (U = 2.5 eV on Fe)", "program": "dft", "known_error": "On oxides and halides with a U in our tests, it told rightly whether a magnet has a net moment or is an antiferromagnet in 158 of 184, missed measured ordered moments by 0.3 μB on average, and gave an order to 10 of 11 that really have none. Its competing phases and elements may have used any of our builds. Put on one zero, their energies agreed within 0.13 meV per atom in nine of ten, but about one magnetic run in fifty ended in another state."}, "notes": ["The moments are spins alone, and a site's is that within a sphere whose radius is about 0.4 of its atom's shortest bond.", "A label such as O1 counts that element's sites, in the structure's order.", "The values with spin–orbit coupling rest on a further run, with no atom moved and the spins started along c. All the others leave it out.", "In our tests on oxides, the gap in r²SCAN with a U missed measured ones by 0.5 eV on average, and was about as often too wide as too narrow."], "caution": "Some of these results are doubtful; see the notes after them.", "values": {"magnetic_order": "antiferromagnetic", "kind_of_order_is_decided_in_this_method": true, "net_moment_μB_per_formula_unit": 0.0, "site_moments_μB": {"Fe": [3.95, -3.95], "O1": [0.1, -0.1], "O2": [0.35, -0.35], "O3": [0.15, -0.15, 0.0], "O4": [0.2, -0.2]}, "with_spin_orbit": {"sizes_of_spin_moments_μB": {"Fe": 3.94, "O": {"from": 0.0, "to": 0.35}}}, "without_it_on_the_same_k_points": {"sizes_of_spin_moments_μB": {"Fe": 3.95, "O": {"from": 0.0, "to": 0.35}}}, "list_of_orders": [{"order": "the ground state's order (spins opposed in none of the Fe–Fe pairs at 2.91 Å, 2/3 at 3.03 Å, 2/3 at 5.12 Å and 2/3 at 5.89 Å)", "energy_meV_per_magnetic_atom": -20}, {"order": "spins opposed in none of the Fe–Fe pairs at 2.91 Å, 2/3 at 3.03 Å, 1/3 at 5.12 Å and 1/3 at 5.89 Å", "energy_meV_per_magnetic_atom": -17.4}, {"order": "spins opposed in 2/3 of the Fe–Fe pairs at 2.91 Å, 2/3 at 3.03 Å, 2/3 at 5.12 Å and 1/3 at 5.89 Å", "energy_meV_per_magnetic_atom": -13.8}, {"order": "spins opposed in 2/3 of the Fe–Fe pairs at 2.91 Å, 2/3 at 3.03 Å, 2/3 at 5.12 Å and none at 5.89 Å", "energy_meV_per_magnetic_atom": -13.7}, {"order": "parallel spins", "energy_meV_per_magnetic_atom": 0}]}, "structure": {"cell": {"a": 5.939, "c": 9.628}, "sites": [["Li", "2a", 0, 0, 0], ["Li", "2b", "1/3", "2/3", 0.0848], ["Fe", "6c", 0.1704, 0.8296, 0.7752], ["Sb", "2b", "1/3", "2/3", 0.5014], ["O", "2a", 0, 0, 0.187], ["O", "2b", "1/3", "2/3", 0.8831], ["O", "6c", 0.1681, 0.8319, 0.3939], ["O", "6c", 0.4813, 0.5187, 0.6412]], "relaxed_in": "r²SCAN+U (U = 2.5 eV on Fe)", "starting_structure": "a calculated one from the Materials Project"}, "ground_state": {"method": "r²SCAN+U", "program": "dft", "energy_above_hull_meV_per_atom": 16}, "notes_on_the_results": {"notes": ["By their coarse meshes of k-points, the list's energies can be several meV off.", "Spins are parallel out to 2.90 Å, and opposed in 2/3 of the Fe–Fe pairs at 3.03 Å.", "This is the lowest state found from 14 collinear starts. The list's distances and energies, per Fe, are from rougher runs with fewer k-points, on the structure relaxed from parallel spins. With the two compared states relaxed and with the full k-points, this state lies 22 meV per Fe below parallel spins. The list leaves out further states, from −11.2 up.", "In its magnetic order, a distortion shifts atoms by up to 0.01 Å, which is averaged out in the structure that is given."]}}